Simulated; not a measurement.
{"formula": "Y2Ag3", "space_group": "I4/mmm", "property": "electric field gradients and quadrupole couplings", "method": {"name": "r²SCAN", "program": "dft", "known_error": "In our tests on 74 crystals, 83 quadrupole couplings of various elements lay typically 10% from the measured ones, and within 25% four times in five, though small ones can be far off."}, "caution": "Some of these results are doubtful; see the notes after them.", "values": {"sites": null}, "structure": {"cell": {"a": 3.671, "c": 16.58}, "sites": [["Y", "4e", 0, 0, 0.3921], ["Ag", "2a", 0, 0, 0], ["Ag", "4e", 0, 0, 0.2073]], "relaxed_in": "r²SCAN", "starting_structure": "a calculated one from the Alexandria database"}, "ground_state": {"method": "r²SCAN", "program": "dft", "energy_above_hull_meV_per_atom": 18, "magnetic_order": "none"}, "notes_on_the_results": {"notes": ["The gradients are for atoms at rest. Vzz is the tensor's principal value of largest size, in 10²¹ V/m², and η its asymmetry. A site's number counts its element's sites in the structure's order. None is given as a value, since a gradient at Ag didn't settle.", "At Ag1, Vzz = −2.09 along c (towards a neighbouring Ag) and η = 0.", "The gradient at Ag2 didn't settle, since its Vzz of about +0.23 changes by 0.07 on a coarser mesh of k-points.", "By Löwdin's projections, Ag1's d orbitals hold 9.74 electrons, and dxy + dx²−y² − (dxz + dyz)/2 − dz² is −0.01, with z along the axis of Vzz. These counts move charge from anions to cations, so they compare only between sites with like neighbours, and to about 0.03 electron. A positive imbalance makes Vzz more positive, but uneven p orbitals, which aren't counted, often outweigh it.", "Vzz at other sites: Y +0.46.", "At another element's site that isn't called unsure, a coarser mesh of k-points may change the gradient by up to a quarter, or by 0.04 × 10²¹ V/m² where it is small."]}, "run_times": {"this_property": ["r²SCAN single point with electric field gradients (5 atoms, 3,888 k-points): 10 s on 16 vCPUs (AMD EPYC).", "r²SCAN single point with electric field gradients (5 atoms, 1,728 k-points): 20 s on 4 vCPUs (AMD EPYC).", "r²SCAN single point (5 atoms, 800 k-points): 13 s on 4 vCPUs (AMD EPYC).", "Together these used 4.9 vCPU-minutes."]}}